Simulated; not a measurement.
{"formula": "CsRb2AlBi2", "space_group": "Ibam", "property": "band gap", "method": {"name": "HSE06, without phonons or spin–orbit coupling, but for the values that name the coupling", "program": "dft", "known_error": "In our tests on 56 compounds of Tl, Pb or Bi, HSE06 without spin–orbit coupling missed the measured gap by 0.5 eV on average, and was usually too wide."}, "notes": ["The change that spin–orbit coupling makes to the gap is from HSE06 made self-consistent with it.", "The gap with the coupling is the one to compare with measurement.", "In our tests on 16 gaps under 4 eV, HSE06 with the coupling was 0.2 eV narrower than measured on average, and it can be 1 eV narrower in an ionic crystal.", "The remaining notes are on the crystal's structure and ground state.", "The ground state's two gaps alone don't show whether spin–orbit coupling has inverted the bands."], "caution": "Some of these results are doubtful; see the notes after them.", "values": {"band_gap_eV": 0.58, "gap_type": "direct", "valence_top_at": "Γ", "conduction_bottom_at": "Γ", "least_direct_gap_eV": 0.58, "band_gap_with_spin_orbit_eV": 0.29, "least_direct_gap_with_spin_orbit_eV": 0.29}, "structure": {"cell": {"a": 9.364, "b": 15.203, "c": 7.467}, "sites": [["Cs", "4a", 0, 0, 0.25], ["Rb", "8j", 0.1898, 0.325, 0], ["Al", "4b", 0.5, 0, 0.25], ["Bi", "8j", 0.1725, 0.5927, 0]], "relaxed_in": "r²SCAN+rVV10", "starting_structure": "a calculated one from the Alexandria database"}, "ground_state": {"method": "r²SCAN+rVV10", "program": "dft", "energy_above_hull_meV_per_atom": 22, "band_gap_eV": 0.35, "band_gap_with_spin_orbit_eV": 0.17, "magnetic_order": "none"}, "notes_on_the_results": {"notes": ["In so narrow a gap the coupling may have inverted the bands, which this calculation doesn't check."]}, "run_times": {"this_property": ["HSE06 single point with band energies (12 atoms, 32 k-points, bands at 4 k-points): 23 s on 32 vCPUs (Intel Xeon).", "HSE06 single point with band energies, 2 runs (12 atoms): 11 s (16 k-points, bands at 4 k-points) and 15 s (3×3×3 k-mesh, bands at 6 k-points) on 16 vCPUs (AMD EPYC).", "HSE06+SOC single point with band energies, 3 runs (12 atoms, 3×3×3 k-mesh): from 43 s (bands at 1 k-point) to 2.1 min (bands at 4 k-points) on 32 vCPUs, summing to 4.8 min.", "Together these used 2.9 vCPU-hours."]}}